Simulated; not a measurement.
{"formula": "KBe2MoF8", "space_group": "R-3", "property": "orbital make-up of the electronic states", "method": {"name": "r²SCAN+U (U = 2.7 eV on Mo), with Löwdin's projections of the states", "program": "our DFT code", "known_error": "In our tests on eleven compounds of Cr to Ni, VASP's U, which acts on other orbitals than our DFT code's, gave the d states 1 to 9 points more of the valence edge, in one made the lowest empty state another band's, and moved the d states' centre up by up to 0.4 eV and the anion's p down by up to 0.6 in the five where those were compared, while another choice of orbitals often changes a share by 10 to 60% of itself."}, "notes": ["Our DFT code projects the states on free atoms' orbitals, made orthogonal by Löwdin's method, and our own script averages over energy, so counts and shares are approximate.", "A shell's centre is the mean energy of the middle 80% of its filled states, over all its element's atoms, and its marks are the means around their 10% and 90% points. Its count includes its share of the bonds, so a formally empty shell has one too.", "What a shell has below the lowest energy that is counted, as in the 2s bands of N, O and F, is left out, so its count can be short.", "Energies are from the valence-band top, and states are counted down to −12 eV, or −17 for K 3p. A shell may have gaps between its marks, so its centre is a mean and needn't be a level. Weight in a distant band can pull a mark far out, and the centre too.", "The U lowers the filled states of the shell that it acts on and raises the empty ones, so these figures depend on its size.", "The shares of the highest filled and the lowest empty state are means over any states that are degenerate with them. Those within 0.3 eV can differ, since a flatter band nearby can outweigh that state.", "The rest of the states lies in shells that aren't named, such as most elements' outer s, or in no orbital, as between the atoms. Most metals' empty p shells aren't projected on, so their neighbours' counts and shares take in part of that weight.", "The remaining notes are on the crystal's structure and ground state.", "The gap in r²SCAN+U may be too narrow, but a U on Mo or W can also open a gap in a crystal that is really a metal.", "r²SCAN+U can choose the wrong magnetic order, or give one to a crystal that really has none."], "caution": "The crystal's structure or ground state is in some doubt; see the notes after the results.", "values": {"filled_shells": {"K 3p": {"electrons_per_atom": 6.0, "centre_eV": -10.92, "lower_mark_eV": -11.0, "upper_mark_eV": -10.9}, "Mo 4d": {"electrons_per_atom": 3.8, "centre_eV": -2.28, "lower_mark_eV": -6.3, "upper_mark_eV": -0.1}, "F 2p": {"electrons_per_atom": 5.6, "centre_eV": -4.03, "lower_mark_eV": -6.1, "upper_mark_eV": -2.1}}, "shares_within_0.3_eV_of_the_valence_band_top_percent": {"Mo 4d": 70, "F 2p": 27, "the rest": 3}, "shares_within_0.3_eV_of_the_conduction_band_bottom_percent": {"Mo 4d": 85, "F 2p": 10, "the rest": 5}, "shares_of_the_highest_filled_state_percent": {"Mo 4d": 69, "F 2p": 28, "the rest": 4}, "shares_of_the_lowest_empty_state_percent": {"Mo 4d": 93, "F 2p": 6, "the rest": 1}, "other_spins_edge_below_the_valence_band_top_eV": 1.79, "other_spins_edge_above_the_conduction_band_bottom_eV": 0.16, "top_and_bottom_have_opposite_spins": true}, "structure": {"cell": {"a": 4.836, "c": 23.015}, "sites": [["K", "3a", 0, 0, 0], ["Be", "6c", 0, 0, 0.2465], ["Mo", "3b", 0, 0, 0.5], ["F", "6c", 0, 0, 0.3104], ["F", "18f", 0.0113, 0.3075, 0.2206]], "relaxed_in": "r²SCAN+U (U = 2.7 eV on Mo)", "starting_structure": "a calculated one from the Alexandria database"}, "ground_state": {"method": "r²SCAN+U", "program": "our DFT code", "energy_above_hull_meV_per_atom": 10, "magnetic_order": "ferromagnetic", "kind_of_order_is_decided_in_this_method": false}, "notes_on_the_results": {"notes": ["The highest energy at which K 3p holds most of the states is −10.80 eV, and the next band begins 3.80 eV above that.", "The remaining notes are on the crystal's structure and ground state.", "The magnetic order is undecided, since the lowest states are too close to rank with confidence.", "The gap depends on the order: in r²SCAN+U and on the same k-points, another state, with opposed spins and no net moment, has a gap that is 0.06 eV wider."]}, "run_times": {"this_property": ["Our DFT code, r²SCAN+U single point with density of states (12 atoms, 6×6×6 k-mesh, 14×14×14 k-mesh for the density of states, spin-polarised): 48 s on 16 vCPUs (Intel Xeon)."]}}